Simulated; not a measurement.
{"step": "W(CH3)6* → W(CH2)(CH3)5* + H*", "covered_by": "H*, 9 in the cell, or 7.2 a nm²", "face": "tetragonal WSi₂(112)", "about": "Part of a network of reactions for the thermal atomic layer deposition of WSi2 on itself. The slab was cut from the crystal at rev-vdW-DF2's lattice (a = 3.226, c = 7.858 Å), and is 8.4 Å thick, with its lowest 57% of atoms held and Si outermost. In rev-vdW-DF2 it had the lowest surface energy of 19 endings of 9 low-index faces that aren't polar, each in its smallest cell, at chemical potentials midway between those of the film's equilibria with its two neighbouring solids. In rev-vdW-DF2's tests of this slab with Cl, CO and an adatom, a finer k-mesh than the energies' moved an energy of adsorption by up to 0.005 eV (0.3%), a wider cell (where the site was the same) by 0.04 eV (2.4%), and more held layers by 0.09 eV (5.5%), where the percentages are of those energies' mean size. Its outer atoms shift off their symmetric places, in patterns that lie within 0.02 eV a cell of one another. The film is taken to be this form of the crystal, though it may grow in another, or be amorphous.", "method": "Plane-wave PAW DFT in our DFT code. rev-vdW-DF2 made the structures and vibrations, from starts that learned potentials proposed, and r²SCAN+rVV10, optB88-vdW and RPBE are single points on those structures. optB88-vdW is close kin to rev-vdW-DF2, so their agreement shows little. RPBE has no dispersion, so it binds large fragments too weakly, to the slab and to each other. A star marks what is adsorbed. Energies are electronic, with no zero-point energy unless they say so. PET-MAD ran with D3 dispersion. The slab is W24Si60, with its lowest 48 atoms held, in a cell of 1.24 nm² by 27.5 Å, with a dipole correction. Its k-mesh is 2×2 shifted for structures and 3×3 for energies, which are extrapolated from a Gaussian smearing of 0.2 eV. Each energy had a search for lower electronic states. rev-vdW-DF2's also tested for a magnet, and the other methods have spin only where it found one. In a bond or a structure the slab's atoms are marked (s) and the layer's (l), and z is from the slab's highest atom under the layer alone. Atoms count as bonded within 1.22 times the sum of their covalent radii plus 0.1 Å, and hollows of different stacking aren't told apart. Wavenumbers are with the slab held still, so by the reduced mass the stretch of a bond to one of its atoms is too low, by up to about half where that atom is much the lighter. The layer is held still too, so the stretch of a heavy atom's bond to one of its light atoms can be several times too low. The layer's copies are spectators, and whatever the equation names is added to them. Every structure has that same count, which stay whole on the slab but are arranged anew, and its energy is taken against the layer alone, as its own search arranged it, which needn't be the lowest way. What is added can squeeze the spectators into the rest of a small cell, which can cost more than on a wide face at this coverage. Only a metal atom that is added, bare or in a complex, may bond to spectators, and not if one of its ligands is their like. Any other bond to one counts as another species, and so as another step. Whether such a layer would form, or last at a process's temperature, isn't tested here. Each reactant and product is at its lowest found, in a cell of its own with the whole layer. But W(CH3)6* was sought by landing the free molecule, so a lower form may lie behind a barrier. A path may pass through such a form, and the values still count from the given one.", "the_layer_alone_in_rev-vdW-DF2": {"copies_by_their_bonds": {"H to 1 Si": 6, "H to 1 W": 3}}, "search": "The learned potential PET-MAD began 18 scans and 40 guesses with the bonds half made, tried tops in 96 further arrangements of the spectators, and refined the lowest. DFT tried 2 of its lowest paths, and a lower one may exist. Moves between sites, of the spectators too, are taken to be faster than the step.", "known_errors": ["Against 15 barriers of small molecules on Ru, Rh, Ir and NiAl, derived from measurements (three are those of functionals that match molecular beams, one of them RPBE), the mean absolute error was 0.41 eV (46% of the mean size) in rev-vdW-DF2, 0.50 (55%) in r²SCAN+rVV10, 0.35 (39%) in optB88-vdW and 0.16 (18%) in RPBE. On average rev-vdW-DF2 put the 7 from the gas 0.56 eV (77%) too low, the 5 splittings on the surface 0.29 eV (31%) too low and the 3 recombinations 0.28 eV (22%) too high. In rev-vdW-DF2, 29 differences between them of over 0.2 eV (0.87 on average) were 58% off, and 86% had the right sign. So rev-vdW-DF2 missed our pass mark (0.2 eV and 25%, with differences under 50% off and 85% right in sign). RPBE met it. Trends between faces are barely tested. No measured case had a halogen, a precursor or a large ligand, or was on Mo or a silicide.", "In all 26 whole reactions that were checked against tabulated enthalpies (of metal halides, carbonyls and RuO₄), all four methods put the way from the gaseous precursor to the film too far uphill, by a mean 1.6 to 1.9 eV a molecule (47% to 57% of the mean size). Their spread doesn't show this error, and how it's shared among the steps is unknown.", "That check is of clean faces. Among spectators only two values were checked, water's binding among O on Ru and CO's barrier to burning among O on Rh (with 0.44 of a layer, against the measured 0.5), and the mean absolute error was 0.18 eV (20% of the mean size) in rev-vdW-DF2, 0.33 (37%) in r²SCAN+rVV10, 0.18 (21%) in optB88-vdW and 0.27 (30%) in RPBE. These are too few for a pass.", "A lower arrangement may exist. A fragment that is no step's reactant has seldom had such a start.", "It found one for 1 of the 2 that had none.", "In 14 random cases with no spin in the narrower cells, VASP's r²SCAN+rVV10 gave the saddles' heights over their two ends within 0.008 eV of this program's on average (1.0% of their mean size), and 0.04 eV at worst."], "outcome": "On the lowest proposed path DFT couldn't converge this step's saddle, so the barrier is only an estimate, which may be too high or too low. The top is no stationary point: DFT relaxed it with its reacting coordinates held where PET-MAD's path was highest, and with springs on any other bond within the adsorbate that was about to part. ", "in_rev-vdW-DF2": {"apart": {"W(CH3)6*": "no bond to the slab; W to a spectator's H", "H*": "H to 1 Si"}, "at_the_top": {"bonds_to_the_slab_Å": {"H15–Si(s)": [1.64]}, "own_bonds_Å": {"W1–C2": 2.19, "W1–C6": 2.55, "W1–C10": 2.12, "W1–C14": 2.08, "C6–C14": 1.56, "W1–C18": 2.14, "W1–C22": 2.16}, "bader_charge_e": -0.27, "bader_charges_e": {"W1": 1.88, "C2": -0.3, "C6": -0.07, "C10": -0.38, "C14": -0.38, "C18": -0.33, "C22": -0.33}, "work_function_eV": {"the_layer_alone": 4.82, "with_it": 4.26}, "moment_of_the_cell_μB": 0.55, "wavenumbers_cm-1": "23 38 48 53 68 109 131 142 165 202 209 230 233 246 254 268 285 311 338 370 453 493 502 510 520 593 609 620 640 654 693 702 715 734 745 762 828 873 949 1097 1103 1158 1179 1182 1207 1343 1358 1362 1366 1373 1378 1389 1391 1395 1416 1421 1463 1498 2728 2874 2878 2905 2914 2919 2935 2938 2973 2981 2985 2993 2997 2997 3017 3020 3024", "to_the_nearest_spectators_Å": ["H19–H(l) 1.95", "W1–H(l) 2.24", "H7–H(l) 2.33"]}}, "notes": ["The clean face's top is no saddle.", "In RPBE the reactant lies above the free molecule at this structure, so barriers and rates from that state mean little there."], "doubts": ["The barrier to getting through the layer from the gas has no estimate here, and may be what limits this step."], "run_times": ["a search for a fragment's layers with the learned potential PET-MAD (113 atoms): 2,451 s on 16 vCPUs (AMD EPYC).", "anneals by molecular dynamics, and relaxations with a learned potential, and not DFT (93 atoms): 118 s on one shared H100.", "relaxations with a learned potential, and not DFT (93 atoms): 2 s on one shared H100.", "rev-vdW-DF2 relaxation of a slab in our DFT code, 5 runs (93 atoms): 58 to 118 s each on 16 vCPUs (AMD EPYC, Intel Xeon).", "rev-vdW-DF2 single point on a slab in our DFT code, with a search for lower electronic states, 3 runs (93 atoms): 25 to 241 s each on 16 vCPUs (AMD EPYC).", "a search for a fragment's poses with the learned potential PET-MAD (109 atoms): 964 s on 16 vCPUs (AMD EPYC).", "a search for a step's saddles with the learned potential PET-MAD, 2 runs (109 to 118 atoms): 3,078 to 3,218 s each on 16 vCPUs (AMD EPYC, Intel Xeon).", "a search for a fragment's poses among spectators with the learned potential PET-MAD (118 atoms): 436 s on 16 vCPUs (AMD EPYC).", "rev-vdW-DF2 search for a saddle and its ends in our DFT code, with the learned potential PET-MAD choosing the steps (118 atoms): 18,058 s on 16 vCPUs (Intel Xeon).", "r²SCAN+rVV10 single point on a slab in our DFT code, with a search for lower electronic states (93 atoms): 112 s on 16 vCPUs (AMD EPYC).", "optB88-vdW single point on a slab in our DFT code, with a search for lower electronic states (93 atoms): 31 s on 16 vCPUs (AMD EPYC).", "RPBE single point on a slab in our DFT code, with a search for lower electronic states (93 atoms): 34 s on 16 vCPUs (AMD EPYC).", "rev-vdW-DF2 single point on a slab in our DFT code, with a search for lower electronic states (118 atoms): 287 s on 32 vCPUs (Intel Xeon).", "r²SCAN+rVV10 single point on a slab in our DFT code, with a search for lower electronic states (118 atoms): 229 s on 32 vCPUs (AMD EPYC).", "optB88-vdW single point on a slab in our DFT code, with a search for lower electronic states (118 atoms): 148 s on 32 vCPUs (Intel Xeon).", "RPBE single point on a slab in our DFT code, with a search for lower electronic states (118 atoms): 219 s on 32 vCPUs (Intel Xeon).", "rev-vdW-DF2 force constants of an adsorbate by finite differences in our DFT code, 5 runs (118 atoms): 1,726 to 2,479 s each on 16 vCPUs (Intel Xeon)."]}